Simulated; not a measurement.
{"formula": "Gd2AuGe", "space_group": "Amm2", "property": "Mössbauer parameters", "of": {"nucleus": "197Au"}, "method": {"name": "r²SCAN", "program": "dft", "known_error": "Those of linear gold(I) were 11 to 38% too small, and those of square-planar gold(III) up to 1.9 mm/s off, most of all where the measured one is near zero. These runs use the DFT code's usual PAW data, as the ground state did."}, "notes": ["The hyperfine field rests on the calculated magnetic order, leaves out its orbital and dipolar parts, which can be as large, and isn't given as a value. It has hardly been tested at this nucleus, and may be several times off.", "Spin–orbit coupling is left out, which can move the gradients at and beside Gd and Au. In our tests it moved some heavy elements' by next to nothing, and Bi's in Bi₂Se₃ by over half.", "The gradients are those of the magnetic state, whose order, uneven filling of the orbitals or slight distortion can give a site a gradient or an asymmetry that the structure's symmetry forbids.", "The line was fitted to shifts from −1.47 to +2.45 mm/s, so one outside that range may be further off.", "The remaining notes are on the crystal's structure and ground state.", "r²SCAN can choose the wrong magnetic order in a metal."], "structure": {"cell": {"a": 4.293, "b": 4.115, "c": 11.041}, "sites": [["Gd", "2a", 0, 0, 0], ["Gd", "2b", 0.5, 0, 0.2774], ["Au", "2a", 0, 0, 0.7216], ["Ge", "2b", 0.5, 0, 0.5547]], "relaxed_in": "r²SCAN", "starting_structure": "a calculated one from the Open Quantum Materials Database"}, "values": {"sites": {"Au": {"isomer_shift_mm_per_s": null, "quadrupole_splitting_mm_per_s": 2.31, "Vzz_1e21_V_per_m2": 20.4, "asymmetry": 0.66, "Vzz_axis": "along b", "contact_hyperfine_field_T": null}}}, "ground_state": {"method": "r²SCAN", "program": "dft", "energy_above_hull_meV_per_atom": 1, "magnetic_order": "ferromagnetic"}, "notes_on_the_results": {"notes": ["The parameters are for atoms at rest. Velocities are for the γ ray of 77.3 keV. The splitting has the sign of eQVzz, for the ground level's tabulated quadrupole moment Q of +547 mb (Stone, IAEA, INDC(NDS)-0833, 2021).", "At Au the isomer shift comes out as +6.47 mm/s.", "At Au the calculation gives a contact hyperfine field of −97.5 T, counted as positive along the crystal's net spin moment.", "By Löwdin's projections in the DFT code, Au's d orbitals hold 9.53 electrons, and dxy + dx²−y² − (dxz + dyz)/2 − dz² is −0.01, with z along the axis of Vzz. These counts move charge from anions to cations, so they compare only between sites with like neighbours, and to about 0.03 electron. A positive imbalance makes Vzz more positive, but uneven p orbitals, which aren't counted, often outweigh it.", "The isomer shift is against a source in Pt, from the density at the nucleus by a straight line that is fitted to the measured shifts of 12 sites. It misses those by nearly a fifth of their range, so the shift isn't given as a value."]}, "run_times": {"this_property": ["r²SCAN single point with electric field gradients (4 atoms, 10,200 k-points, spin-polarised): 4.8 min on 16 vCPUs (Intel Xeon).", "r²SCAN single point with electric field gradients on a coarser k-mesh as a check (4 atoms, 4,200 k-points, spin-polarised): 2.4 min on 16 vCPUs (Intel Xeon).", "r²SCAN single point (4 atoms, 2,304 k-points, spin-polarised): 3.1 min on 16 vCPUs (Intel Xeon).", "Together these used 2.8 vCPU-hours."]}}